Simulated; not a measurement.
{"formula": "KAsO3", "space_group": "P2_12_12_1", "property": "surface energy and band edges", "of": {"face": "(0 1 0)", "termination": "O, with O at 1.19 Å beneath it as cut"}, "method": {"name": "r²SCAN on a slab, with HSE06 for the band edges that are marked so", "program": "dft", "known_error": "In our tests on ten faces, ionisation energies were on average 0.4 eV off in HSE06 and 0.8 in r²SCAN, and up to 1.1 and 1.7 too low (MgO), and seven faces' affinities 0.3 and 0.4 eV off on average, and up to 0.9 and 1.2; the surface energy is untested."}, "notes": ["The band edges are the crystal's own, and leave out the face's states in the gap.", "The cut isn't flat, but goes round some atoms.", "The cut breaks 23.6 K–O (2.72 to 3.43 Å) bonds per nm², for the two new faces together.", "The slab is bare and stoichiometric. A learned potential (PET-OMat) chose its cut and starting positions, from which r²SCAN relaxed it, with its middle held. A reconstruction may have been missed.", "The remaining notes are on the crystal's structure and ground state.", "A real form can lie above another if it is made at high pressure or temperature. DFT can also misrank two forms, as r²SCAN puts rutile above anatase, and hcp Co above bcc.", "The gap in r²SCAN is typically 20 to 30% too narrow, by our tests."], "values": {"surface_energy_J_per_m2": 0.42, "ionisation_energy_eV": 8.22, "electron_affinity_eV": 4.04, "ionisation_energy_hse06_eV": 9.13, "electron_affinity_hse06_eV": 3.73, "gap_at_face_eV": 3.2, "filled_surface_states_above_valence_top_eV": 0.98, "tensile_surface_stress_averaged_over_directions_N_per_m": -0.1, "outer_atoms_move_out_from_slab_middle_A": {"O": -0.31}}, "structure": {"cell": {"a": 4.601, "b": 5.917, "c": 12.908}, "sites": [["K", "4a", 0.2109, 0.1836, 0.141], ["As", "4a", 0.1623, 0.809, 0.922], ["O", "4a", 0.2117, 0.2794, 0.5459], ["O", "4a", 0.2218, 0.0802, 0.9081], ["O", "4a", 0.2314, 0.6216, 0.832]], "relaxed_in": "r²SCAN", "starting_structure": "a calculated one from the Materials Project", "slab": {"atoms": 60, "thickness_A": 17.8, "surface_cell": {"a": 4.6, "b": 12.91, "gamma": 90.0}}}, "ground_state": {"method": "r²SCAN", "program": "dft", "energy_above_hull_meV_per_atom": 10, "magnetic_order": "none"}, "notes_on_the_results": {"notes": ["The remaining notes are on the crystal's structure and ground state.", "The crystal lies 10 meV per atom above another structure of this formula, a measured one (COD 4511758) in space group Pbcn."]}, "run_times": {"this_property": ["The learned potential PET-OMat, first guess at the structure, which DFT may not use (20 atoms): 10 s on 4 vCPUs (AMD EPYC).", "The learned potential PET-OMat, screening and relaxations of candidate slabs, 3 runs (at most 128 atoms): from 2.8 min (1 face) to 14 min (13 faces) on 16 vCPUs (AMD EPYC), summing to 20 min.", "r²SCAN relaxation in a fixed cell (20 atoms, 12 k-points, cell with vacuum, 8 steps): 2.9 min on 4 vCPUs (AMD EPYC 7R43).", "r²SCAN relaxation in a fixed cell, 5 runs (cell with vacuum): from 20 s (40 atoms, 12 k-points, 5 steps) to 2.1 min (60 atoms, 8 k-points, 6 steps) on 16 vCPUs, summing to 4.8 min.", "r²SCAN single point, 7 runs: from 6 s (20 atoms, 40 k-points) to 34 s (60 atoms, 10 k-points, cell with vacuum) on 16 vCPUs (AMD EPYC), summing to 2.2 min.", "r²SCAN single point, 5 runs: from 8 s (20 atoms, 9 k-points, cell with vacuum) to 61 s (40 atoms, 3 k-points, cell with vacuum) on 4 vCPUs, summing to 1.9 min.", "r²SCAN single point with band energies, 3 runs (cell with vacuum): from 43 s (60 atoms, 10 k-points, bands at 18 k-points) to 77 s (40 atoms, 20 k-points, bands at 28 k-points) on 16 vCPUs, summing to 2.8 min.", "r²SCAN single point with band energies, 2 runs (20 atoms, bands at 1 k-point): 10 s (18 k-points) and 12 s (30 k-points) on 4 vCPUs (AMD EPYC).", "HSE06 single point with band energies (20 atoms, 18 k-points, bands at 1 k-point): 14 s on 16 vCPUs (AMD EPYC).", "HSE06 single point, 3 runs (cell with vacuum): from 32 s (20 atoms, 9 k-points) to 45 s (40 atoms, 3 k-points) on 16 vCPUs, summing to 1.9 min.", "Together these used 8.8 vCPU-hours.", "These runs were for 3 cuts of its faces together."]}}